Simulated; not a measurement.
{"formula": "Zr4GaC2Bi", "space_group": "P-6m2", "property": "Bader charges", "method": {"name": "r²SCAN, with Bader's analysis of the density", "program": "our DFT code", "known_error": "In our tests on over 100 crystals, our DFT code's and VASP's mean charges of an element differed by 0.01 e in the median, and by about 0.3 e at most, in perchlorates, where our DFT code's match a calculation with all the electrons."}, "notes": ["Sites are numbered by element in the order of the structure's list, and are given only where an element's atoms differ by 0.05 e or more.", "A Bader charge is not an oxidation state: in a salt it's usually smaller, and in an alloy it also counts how the atoms share the space.", "Our own script averages the atoms' charges, and gives any maximum of the density on a bond between two like atoms of a non-metal or metalloid to those atoms.", "Electrons between the atoms, as in an electride, count as an atom's unless the density has a maximum there.", "The values leave out spin–orbit coupling."], "structure": {"cell": {"a": 3.392, "c": 14.356}, "sites": [["Zr", "2g", 0, 0, 0.3287], ["Zr", "2h", "1/3", "2/3", 0.1566], ["Ga", "1a", 0, 0, 0], ["C", "2i", "2/3", "1/3", 0.2433], ["Bi", "1d", "1/3", "2/3", 0.5]], "relaxed_in": "r²SCAN", "starting_structure": "a calculated one from the Open Quantum Materials Database"}, "values": {"mean_charges_e": {"Zr": 1.61, "Ga": -1.1, "C": -2.22, "Bi": -0.91}, "charges_of_unlike_sites_e": {"Zr1": 1.58, "Zr2": 1.65}, "mean_basin_volumes_Å3": {"Zr": 14.3, "Ga": 25.8, "C": 15.1, "Bi": 29.8}}, "ground_state": {"method": "r²SCAN", "program": "our DFT code", "energy_above_hull_meV_per_atom": 38, "magnetic_order": "none"}, "run_times": {"this_property": ["Our DFT code, r²SCAN single point with Bader charges (8 atoms, 900 k-points): 27 s on 4 vCPUs (AMD EPYC)."]}}